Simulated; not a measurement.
{"formula": "CrP3O9", "space_group": "Cc", "property": "magnetic ground state among collinear orders", "method": {"name": "r²SCAN+U (U = 1 eV on Cr)", "program": "dft", "known_error": "On oxides and halides with a U in our tests, it told rightly whether a magnet has a net moment or is an antiferromagnet in 158 of 184, missed measured ordered moments by 0.3 μB on average, and gave an order to 10 of 11 that really have none. Its competing phases and elements may have used any of our builds. Put on one zero, their energies agreed within 0.13 meV per atom in nine of ten, but about one magnetic run in fifty ended in another state."}, "notes": ["The moments are spins alone, and a site's is that within a sphere whose radius is about 0.4 of its atom's shortest bond.", "A label such as Cr1 counts that element's sites, in the structure's order.", "In our tests on oxides, the gap in r²SCAN with a U missed measured ones by 0.5 eV on average, and was about as often too wide as too narrow."], "caution": "Some of these results are doubtful; see the notes after them.", "structure": {"cell": {"a": 13.08, "b": 19.025, "c": 9.369, "beta": 126.97}, "sites": [["Cr", "4a", 0, 0.0794, 0], ["Cr", "4a", 0.0024, 0.4113, 0.0038], ["Cr", "4a", 0.4802, 0.2557, 0.9676], ["P", "4a", 0.1258, 0.1956, 0.3032], ["P", "4a", 0.128, 0.1362, 0.8104], ["P", "4a", 0.1434, 0.4735, 0.8365], ["P", "4a", 0.2245, 0.3537, 0.7101], ["P", "4a", 0.2514, 0.3149, 0.2553], ["P", "4a", 0.266, 0.9814, 0.2751], ["P", "4a", 0.3494, 0.1377, 0.6566], ["P", "4a", 0.3534, 0.1979, 0.1559], ["P", "4a", 0.3663, 0.4684, 0.6804], ["O", "4a", 0.0125, 0.2113, 0.299], ["O", "4a", 0.0252, 0.1098, 0.8206], ["O", "4a", 0.0451, 0.4658, 0.8678], ["O", "4a", 0.088, 0.1694, 0.6402], ["O", "4a", 0.0974, 0.1635, 0.1375], ["O", "4a", 0.1281, 0.3068, 0.5621], ["O", "4a", 0.1268, 0.4677, 0.2195], ["O", "4a", 0.1338, 0.3385, 0.0795], ["O", "4a", 0.1512, 0.4013, 0.7602], ["O", "4a", 0.1546, 0.0188, 0.1193], ["O", "4a", 0.2151, 0.2625, 0.3522], ["O", "4a", 0.2166, 0.1445, 0.4654], ["O", "4a", 0.2171, 0.1898, 0.9687], ["O", "4a", 0.2257, 0.0747, 0.8582], ["O", "4a", 0.2678, 0.4057, 0.6216], ["O", "4a", 0.2816, 0.4767, 0.0234], ["O", "4a", 0.3332, 0.0616, 0.7076], ["O", "4a", 0.3356, 0.2704, 0.2199], ["O", "4a", 0.3375, 0.3224, 0.8779], ["O", "4a", 0.3386, 0.3685, 0.3894], ["O", "4a", 0.3572, 0.1892, 0.7827], ["O", "4a", 0.3676, 0.0222, 0.435], ["O", "4a", 0.3749, 0.1412, 0.2804], ["O", "4a", 0.3999, 0.4976, 0.8514], ["O", "4a", 0.455, 0.2096, 0.1322], ["O", "4a", 0.4567, 0.1388, 0.6421], ["O", "4a", 0.4769, 0.4473, 0.6819]], "relaxed_in": "r²SCAN+U (U = 1 eV on Cr)", "starting_structure": "a measured one from the Crystallography Open Database"}, "values": {"magnetic_order": "ferromagnetic", "kind_of_order_is_decided_in_this_method": false, "net_moment_μB_per_formula_unit": 3.0, "magnetisation_T": 0.23, "site_moments_μB": {"Cr1": 2.44, "Cr2": 2.42, "Cr3": 2.43}, "list_of_orders": [{"order": "spins opposed in all of the Cr1–Cr2 pairs at 5.25 Å, all of the Cr3–Cr3 pairs at 5.28 Å and none of the Cr1–Cr3 pairs at 5.52 Å", "energy_meV_per_magnetic_atom": -0.5}, {"order": "spins opposed in all of the Cr1–Cr2 pairs at 5.25 Å, all of the Cr3–Cr3 pairs at 5.28 Å and half of the Cr1–Cr3 pairs at 5.52 Å", "energy_meV_per_magnetic_atom": -0.1}, {"order": "parallel spins", "energy_meV_per_magnetic_atom": 0}]}, "ground_state": {"method": "r²SCAN+U", "program": "dft", "energy_above_hull_meV_per_atom": 0}, "notes_on_the_results": {"notes": ["By their coarse meshes of k-points, the list's energies can be several meV off.", "The lowest orders that were compared lie within 1 meV per magnetic atom of each other, so in this method the crystal would order only below about 10 K, if at all, unless other pairs of spins couple more strongly.", "The magnetic order is undecided, since the lowest states are too close to rank with confidence. One of them has opposed spins and no net moment, and the values are for another.", "No state is clearly lower than this one, of those found from 29 collinear starts. The list's distances and energies, per Cr, are from rougher runs with fewer k-points, on the structure relaxed from parallel spins. With the full k-points, and relaxed only where that promised a gain, the best other state lies 0.5 meV per Cr lower. That is so slight that parallel spins are shown by convention. The gap depends on the order: in r²SCAN+U and on the same k-points, another state, with opposed spins and no net moment, has a gap that is 0.13 eV wider. In the rougher runs, an opposed order at +0.9 meV per Cr has a gap in r²SCAN+U that is 0.20 eV wider than parallel spins'. The list leaves out further states, from +0.1 up."]}}